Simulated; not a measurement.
{"formula": "Fe2GeP", "space_group": "P2_1/c", "property": "orbital make-up of the electronic states", "method": {"name": "r²SCAN, with Löwdin's projections of the states", "program": "our DFT code", "known_error": "In our tests on 61 crystals, our DFT code and VASP agreed within 0.05 eV on a centre and 1 point on a share nine times in ten, but another choice of orbitals often changes a share by 10 to 60% of itself, and typically moves a centre by 0.1 eV, or by 0.3 for an early metal's d and 0.7 for a metal's p."}, "notes": ["Our DFT code projects the states on free atoms' orbitals, made orthogonal by Löwdin's method, and our own script averages over energy, so counts and shares are approximate.", "A shell's centre is the mean energy of the middle 80% of its filled states, over all its element's atoms, and its marks are the means around their 10% and 90% points. Its count includes its share of the bonds, so a formally empty shell has one too.", "Energies are from the Fermi level, and states are counted down to −12 eV, or −17 for Ge 4s, Ge 4p and P 3p. A shell may have gaps between its marks, so its centre is a mean and needn't be a level. Weight in a distant band can pull a mark far out, and the centre too.", "Densities of states are of both spins, and are converged to about 5%, except beside narrow peaks and in dips. Those at the Fermi level are averaged over about 0.1 eV, so beside a steep edge they take in its tail.", "The rest of the states lies in shells that aren't named, such as most elements' outer s, or in no orbital, as between the atoms. Most metals' empty p shells aren't projected on, so their neighbours' counts and shares take in part of that weight.", "The remaining notes are on the crystal's structure and ground state.", "r²SCAN puts the magnetic metals Cr, Fe and Co too low in energy beside many of their compounds, so one that has been made can seem unstable, most of all where that element is among its competing phases.", "r²SCAN can give a metal moments that are too large, or that the real one lacks, and can choose the wrong order."], "values": {"filled_shells": {"Fe 3d": {"electrons_per_atom": 7.0, "centre_eV": -2.34, "lower_mark_eV": -4.9, "upper_mark_eV": -0.6}, "Ge 4s": {"electrons_per_atom": 1.5, "centre_eV": -8.97, "lower_mark_eV": -11.4, "upper_mark_eV": -4.5}, "Ge 4p": {"electrons_per_atom": 2.9, "centre_eV": -3.82, "lower_mark_eV": -8.6, "upper_mark_eV": -1.3}, "P 3p": {"electrons_per_atom": 3.5, "centre_eV": -5.08, "lower_mark_eV": -8.3, "upper_mark_eV": -2.3}}, "states_at_the_fermi_level_per_eV_per_atom": 0.51, "mean_states_per_eV_per_atom_in_ranges_from_the_fermi_level": {"−1.5 to 0 eV": 0.87, "−0.3 to 0 eV": 0.5, "0 to 0.3 eV": 0.41, "0 to 1.5 eV": 0.57}, "shares_at_the_fermi_level_percent": {"Fe 3d": 84, "Ge 4p": 7, "P 3p": 4, "Ge 4s": 1, "the rest": 4}, "states_at_the_fermi_level_per_eV_per_atom_of_its_element": {"Fe 3d": 0.86, "Ge 4s": 0.015, "Ge 4p": 0.14, "P 3p": 0.091}}, "structure": {"cell": {"a": 6.512, "b": 5.935, "c": 5.161, "beta": 89.7}, "sites": [["Fe", "4e", 0.0949, 0.201, 0.0069], ["Fe", "4e", 0.3342, 0.7093, 0.4989], ["Ge", "4e", 0.3744, 0.099, 0.3033], ["P", "4e", 0.1113, 0.5516, 0.1907]], "relaxed_in": "r²SCAN", "starting_structure": "a guess, made by putting other elements into another crystal's structure, and relaxing or resizing it with learned potentials"}, "ground_state": {"method": "r²SCAN", "program": "our DFT code", "energy_above_hull_meV_per_atom": 83, "magnetic_order": "antiferromagnetic"}, "notes_on_the_results": {"notes": ["Within 1.5 eV of the Fermi level the density of states, per eV and atom and averaged over about 0.1 eV, is highest (1.13) at −1.25 eV. Within 1.5 eV of the Fermi level it is lowest (0.31) at +0.25 eV."]}, "run_times": {"this_property": ["Our DFT code, r²SCAN single point with density of states (16 atoms, 252 k-points, 1,430-point k-mesh for the density of states, spin-polarised): 4.1 min on 16 vCPUs (AMD EPYC)."]}}